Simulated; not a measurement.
{"formula": "CsLiMoO4", "space_group": "F-43m", "property": "Raman spectrum", "method": {"name": "harmonic modes at Γ, from force constants, Born charges and Raman tensors by perturbation theory in r²SCAN, with Placzek's formula for a powder's areas at 532 nm and 300 K, off resonance", "program": "The DFT code, with our own scripts for the modes, their symmetries and their areas", "known_error": "In our tests on 40 insulators, half of 110 measured Raman lines were met within 1.4%, and nine in ten within 7%; none of those crystals had an imaginary mode at Γ."}, "notes": ["Strongest means of largest area. Widths aren't calculated, and a narrow line may stand taller.", "Only a few kinds of bond are examined in naming a mode's motion, so it may also stretch others.", "Polar modes are given at their transverse frequencies, with only the Raman area that is scattered within about 15 cm⁻¹ of those. Their longitudinal and oblique waves scatter at other frequencies, and are left out of the lines, the total and the shares.", "Stability away from Γ wasn't calculated.", "The remaining notes are on the crystal's structure and ground state.", "A real form can lie above another if it is made at high pressure or temperature. DFT can also misrank two forms, as r²SCAN puts rutile above anatase, and hcp Co above bcc.", "In a wide-gap oxide of Ti, V, Nb, Ta, Mo or W, the gap in r²SCAN is typically 0 to 15% below the measured edge of absorption, by our tests."], "caution": "Some of these results are doubtful; see the notes after them.", "values": {"lines_allowed_by_symmetry": 6, "strongest_line_cm-1": null, "strongest_line_percent_of_area": null, "strongest_line_efficiency_1e-9_per_cm_per_sr": null, "total_efficiency_1e-9_per_cm_per_sr": null, "lines": [{"frequency_cm-1": 47, "symmetry": "T2", "area_percent_of_strongest": null, "kinetic_energy_and_motion": "Cs 56%, Mo 24%, O 19%"}, {"frequency_cm-1": 305, "symmetry": "E", "area_percent_of_strongest": null, "kinetic_energy_and_motion": "O 100%; bends MoO₄ groups"}, {"frequency_cm-1": 335, "symmetry": "T2", "area_percent_of_strongest": null, "kinetic_energy_and_motion": "O 78%, Mo 20%; bends MoO₄ groups"}, {"frequency_cm-1": 475, "symmetry": "T2", "area_percent_of_strongest": null, "kinetic_energy_and_motion": "Li 95%"}, {"frequency_cm-1": 867, "symmetry": "T2", "area_percent_of_strongest": null, "kinetic_energy_and_motion": "O 81%, Mo 19%; stretches Mo–O antisymmetrically"}, {"frequency_cm-1": 962, "symmetry": "A1", "area_percent_of_strongest": null, "kinetic_energy_and_motion": "O 100%; stretches Mo–O symmetrically"}], "optical_modes_by_where_symmetry_allows_them": {"Raman": "A1 + E", "Raman and infrared": "4T2", "neither Raman nor infrared": "T1"}, "mean_electronic_permittivity": 2.46}, "measured": ["Measured: electronic permittivity 2.47 (from refractive indices by prism coupling, on a single crystal).", "Measured: electronic permittivity 2.468 (cubic, point group -43m, single crystal, prism coupling with Sellmeier fit)."], "structure": {"cell": {"a": 8.415}, "sites": [["Cs", "4a", 0, 0, 0], ["Li", "4c", 0.25, 0.25, 0.25], ["Mo", "4b", 0.5, 0.5, 0.5], ["O", "16e", 0.379, 0.379, 0.379]], "relaxed_in": "r²SCAN", "starting_structure": "a calculated one from the Materials Project"}, "ground_state": {"method": "r²SCAN", "program": "dft", "energy_above_hull_meV_per_atom": 7, "magnetic_order": "none"}, "notes_on_the_results": {"notes": ["Its lines under 50 cm⁻¹ aren't counted among the strongest, in the shares or in the efficiencies. They lie close to the laser's own line, and their areas go nearly as the inverse square of an unsure frequency. As calculated, and in percent of the strongest line above 50 cm⁻¹, the area is under 1 at 47 cm⁻¹.", "By the unsettled areas, the line of largest area above 50 cm⁻¹, at 305 cm⁻¹ and of symmetry E, has an efficiency of 124 × 10⁻⁹ per cm and steradian, and 48% of the area of all the transverse lines above 50 cm⁻¹. Together, they have 260 × 10⁻⁹ per cm and steradian.", "The line at 962 cm⁻¹ is 85% as strong as the strongest, so a small error could make them change places.", "No strongest line or area counts as a value, since the structure is unstable as calculated.", "An imaginary frequency means that in r²SCAN the crystal would distort along that vibration. Moving the atoms along the vibration at 72i cm⁻¹ would lower the space group to I-4, R3 or Cm, or further, depending on how its components are combined.", "An imaginary mode, T1 at 72i cm⁻¹, isn't Raman-active, and so isn't among the lines.", "The remaining notes are on the crystal's structure and ground state.", "The crystal lies 7 meV per atom above another structure of this formula, one from OQMD in space group Cc."]}, "run_times": {"this_property": ["r²SCAN DFPT Γ-point phonons, permittivity and Born charges with their ground state (7 atoms, 4×4×4 k-mesh, further k-points of its own for the field's response): 27 s on 4 vCPUs (AMD EPYC).", "r²SCAN DFPT Raman tensors and χ⁽²⁾ with their ground state (7 atoms, 3×3×3 k-mesh, further k-points of its own for the field's response): 16 s on 16 vCPUs (Intel Xeon).", "Together these used 6.1 vCPU-minutes."]}}